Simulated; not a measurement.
{"formula": "YBiO3", "space_group": "Pnma", "property": "pair of antisites", "of": {"defect": "Bi and Y on each other's sites", "charge": 0}, "method": {"name": "r²SCAN supercell, relaxed in a fixed cell", "program": "dft", "known_error": "It wasn't checked against measurement; in our tests larger cells changed it by up to 0.52 eV, and may change it by more where the two atoms aren't neighbours or leave their sites."}, "notes": ["Two nearby atoms of unlike elements, from among Bi and Y, were exchanged in a supercell of 80 atoms that repeats every 11.5 Å, and all atoms were relaxed in the fixed cell.", "Only the neutral defect was calculated, though in a crystal with a gap a charged one may cost less.", "The values leave out spin–orbit coupling.", "The remaining notes are on the crystal's structure and ground state.", "With spin–orbit coupling a gap in r²SCAN is usually too narrow, so it needn't be nearer the real one than the gap without."], "values": {"energy_to_exchange_two_nearby_atoms_eV": 0.55}, "structure": {"cell": {"a": 6.233, "b": 8.395, "c": 5.755}, "sites": [["Y", "4a", 0, 0, 0], ["Bi", "4c", 0.0302, 0.25, 0.4875], ["O", "4c", 0.4486, 0.25, 0.6484], ["O", "8d", 0.1798, 0.567, 0.6638]], "relaxed_in": "r²SCAN", "starting_structure": "a calculated one from the Alexandria database"}, "ground_state": {"method": "r²SCAN", "program": "dft", "energy_above_hull_meV_per_atom": 53, "magnetic_order": "none"}, "notes_on_the_results": {"notes": ["The cheapest pair is Bi–Y (3.51 Å), whose exchange takes 0.55 eV.", "The mean distance to the atoms that were nearest to each site goes from 2.18 to 2.25 Å with Y on Bi's site (3 O) and from 2.29 to 2.38 Å with Bi on Y's site (6 O, which end at 2.21 to 2.59 Å). The distances that shorten by 0.4 Å or more, to under 3.6 Å, are 2 O–Y from 3.02 to 2.61 Å.", "The crystal's gap in r²SCAN is 3.35 eV, and the swap leaves no level deep in it, and no free electrons or holes.", "A learned potential (PET-OMat) gave DFT its first guesses, and found no other low minimum by pushing the atoms around this pair, leaving aside any in which it goes back. Also relaxed: Bi–Y (3.62 Å), 0.01 eV higher; Bi–Y (3.92 Å), 0.01 eV higher; Bi–Y (3.60 Å), 0.04 eV higher.", "The remaining notes are on the crystal's structure and ground state.", "Without spin–orbit coupling, a wide gap in r²SCAN of an oxide of Bi is typically within about 10% of the measured edge of absorption."]}, "run_times": {"this_property": ["The learned potential PET-OMat, relaxations of a supercell with an antisite pair (80 atoms, 4 defect positions): 40 s on 16 vCPUs (AMD EPYC).", "r²SCAN relaxation in a fixed cell, 5 runs (80 atoms, 8 k-points): from 48 s (5 steps) to 94 s (6 steps) on 16 vCPUs (Intel Xeon), summing to 6.0 min.", "r²SCAN single point, 12 runs (80 atoms): from 51 s to 1.9 min (both of those: 8 k-points, spin-polarised) on 16 vCPUs (Intel Xeon), summing to 16 min.", "r²SCAN single point, 2 runs (20 atoms): 11 s (32 k-points) and 21 s (64 k-points) on 4 vCPUs (Intel Xeon).", "Together these used 6.0 vCPU-hours.", "Its runs, timed or not, include those on the perfect crystal."]}}